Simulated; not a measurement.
{"formula": "LiTaO3", "space_group": "R3c", "property": "thermal expansion", "method": {"name": "the quasi-harmonic approximation to first order (Grüneisen's relation), by finite displacements in r²SCAN", "program": "The DFT code for the forces and stresses, with our own scripts for the phonons and their sums", "known_error": "In our test of r²SCAN on 31 insulators without moments, mostly simple and all bonded in three dimensions, the mean coefficient near 300 K was typically 9% from the measured one, and nine in ten were within 20%, while the seven whose axes were compared, all uniaxial, were typically 1 × 10⁻⁶/K off along an axis and 4 at worst, which a crystal that expands more may exceed."}, "notes": ["The phonons are frozen waves at 2 special wavevectors, in supercells of up to 20 atoms, with the crystal pulled and pushed by up to 0.8%.", "The modes and the stiffness are kept as at 0 K, so above 300 K a real crystal's coefficient usually rises further than these do.", "The full quasi-harmonic approximation, which lets the crystal soften as it swells, tends to overshoot in insulators. Here it takes each frequency as a straight line in the strain, which raised its value by 1 to 8% in our test on seven cubic crystals.", "In our test, a finer set of wavevectors typically moved the Grüneisen parameter of a group of modes by under 0.1, but by up to 0.4, and its mean frequency by up to 6%.", "Left out are defects, melting and other changes of phase, and any anharmonicity beyond the modes' shift with strain.", "A mean coefficient is over the directions, and at one temperature unless a range is named. The bulk moduli are Reuss's bound. Those at 0 and 300 K are the static lattice's at those temperatures' volumes, so they have only the softening that comes from swelling. The modes are grouped by frequency, and their Grüneisen parameters are weighted by heat capacity. Those, the thermal pressures and any compliances are at the volume of 0 K with zero-point motion, and the mean coefficient is the thermal pressure over three times the modulus there.", "The values leave out spin–orbit coupling.", "The remaining notes are on the crystal's structure and ground state.", "In a wide-gap oxide of Ti, V, Nb, Ta, Mo or W, the gap in r²SCAN is typically 0 to 15% below the measured edge of absorption, by our tests.", "With spin–orbit coupling a gap in r²SCAN is usually too narrow, so it needn't be nearer the real one than the gap without."], "caution": "Some of these results are doubtful; see the notes after them.", "values": {"mean_linear_expansion_at_300_K_1e-6_per_K": 11.3, "expansion_by_axis_at_300_K_1e-6_per_K": {"a": 15.8, "b": 15.8, "c": 2.5}, "thermal_pressure_by_axis_at_300_K_MPa_per_K": {"a": 4.6, "b": 4.6, "c": 3.2}, "compliances_at_0_K_per_TPa": {"S11 + S12": 4.26, "S13": -1.23, "S33": 4.32}, "mean_linear_expansion_by_temperature_1e-6_per_K": {"100 K": 3.5, "200 K": 8.9, "300 K": 11.3, "400 K": 12.5, "500 K": 13.1, "700 K": 13.7, "1000 K": 14.1, "1300 K": null}, "mean_linear_expansion_from_300_to_1000_K_1e-6_per_K": 13.4, "fully_quasi_harmonic_expansion_at_300_K_1e-6_per_K": 12.1, "mean_gruneisen_parameter_at_300_K": 1.45, "mean_frequency_by_third_of_the_modes_cm-1": {"lowest": 172, "middle": 341, "highest": 594}, "gruneisen_parameter_by_third_of_the_modes": {"lowest": 1.1, "middle": 2.3, "highest": 0.9}, "part_of_mean_expansion_by_third_of_the_modes_1e-6_per_K": {"lowest": 3.4, "middle": 6.3, "highest": 1.6}, "thermal_pressure_at_300_K_MPa_per_K": 4.3, "zero_point_swelling_percent_of_volume": 1.07, "volume_at_300_K_Å3_per_atom": 10.68, "density_at_300_K_g_per_cm3": 7.33, "static_bulk_modulus_GPa": 133, "bulk_modulus_at_0_K_GPa": 126, "bulk_modulus_at_300_K_GPa": 123, "heat_capacity_at_constant_pressure_at_300_K_J_per_K_mol_atoms": 19.3, "specific_heat_at_300_K_J_per_g_K": 0.408}, "measured": ["The measured heat capacity is 20.1 ± 1.7 J/(K·mol of atoms), by heating with light pulses (quoted by Friedrich et al., Physica Status Solidi B, 2016).", "Measured: bulk modulus 125.9 GPa (single crystal, 298 K, constant E, Reuss value from measured single-crystal elastic constants).", "Measured: bulk modulus 126.36 GPa (trigonal, 298 K, Hill average of measured adiabatic single-crystal elastic constants).", "Measured: density 7.46 g/cm³ (trigonal (3m), single crystal).", "Measured: density 7.4564 g/cm³ (single crystal).", "Measured: heat capacity 102 J/(mol K), or 20.3 J/(K·mol of atoms) (single crystal).", "Measured: heat capacity 24 cal/(mol K) (single crystal, 298 K, approximate value).", "Measured: heat capacity 100 J/(mol K) (298 K).", "Measured: linear thermal expansion coefficient 4.1 10⁻⁶/K (single crystal, along c).", "Measured: linear thermal expansion coefficient 15.4 10⁻⁶/K (single crystal, in the basal plane, 298 K, Y axis, linear term of polynomial fit, 25 C reference, X-ray diffraction).", "Measured: linear thermal expansion coefficient 16.2 10⁻⁶/K (along a, 298 K, linear term of fit about 25 C, sample with Curie temperature 601 C).", "Measured: linear thermal expansion coefficient 16.1 10⁻⁶/K (single crystal, in the basal plane, 298 K).", "Measured: linear thermal expansion coefficient 4.2 10⁻⁶/K (single crystal, along c, 300 K, congruent composition).", "Measured: volume 10.56 Å³/atom (diffraction).", "Measured: volume 10.57 Å³/atom (293 K, diffraction)."], "structure": {"cell": {"a": 5.137, "c": 13.801}, "sites": [["Li", "6a", 0, 0, 0], ["Ta", "6a", 0, 0, 0.2169], ["O", "18b", 0.0472, 0.3437, 0.2857]], "relaxed_in": "r²SCAN", "starting_structure": "a measured one from the Crystallography Open Database"}, "ground_state": {"method": "r²SCAN", "program": "dft", "energy_above_hull_meV_per_atom": 0, "magnetic_order": "none"}, "notes_on_the_results": {"notes": ["The wavevectors were chosen by the learned potentials PET-OMAD and PET-MAD, which give 11.9 and 12.4 × 10⁻⁶/K for the mean coefficient, on structures that the potentials relaxed and DFT didn't. In our tests such a set typically missed a denser one's mean coefficient by 1%, and one time in ten by 4%, and an axis by three times as much.", "By 1300 K its length along an axis has changed by over 1.7%, beyond which this first-order theory isn't trusted. At face value, and if the crystal stays solid, its mean coefficient is 14.2 × 10⁻⁶/K at 1300 K, which isn't counted as a result.", "Modes with a negative Grüneisen parameter cancel 0% of what the rest adds to the mean coefficient.", "In DFT the crystal passes our test of stability at the wavevectors that give these numbers, near the volume that zero-point motion gives it. It is stable throughout the zone in the learned potentials PET-OMAD, PET-MAD and PET-OMat, on structures that the potentials relaxed and DFT didn't.", "A separate calculation of its harmonic spectrum, by frozen waves, found no imaginary mode at its own wavevectors.", "The remaining notes are on the crystal's structure and ground state.", "Learned potentials relaxed some other structures of this formula and put them higher, and DFT didn't calculate them, so one may still be lower."]}, "run_times": {"this_property": ["The learned potential PET-OMAD, relaxation, and quasi-harmonic phonons in supercells (10-atom unit cell): 83 s on 4 vCPUs (AMD EPYC).", "The learned potential PET-MAD, relaxation, and quasi-harmonic phonons in supercells (10-atom unit cell): 2.1 min on 4 vCPUs (AMD EPYC).", "The learned potential PET-OMat, relaxation, and quasi-harmonic phonons in supercells (10-atom unit cell): 65 s on 4 vCPUs (AMD EPYC).", "r²SCAN single point, 98 runs: from 6 s (10 atoms, 6×6×6 k-mesh) to 47 s (20 atoms, 60 k-points) on 4 vCPUs, summing to 42 min.", "Together these used 3.1 vCPU-hours."]}}